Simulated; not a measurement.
{"formula": "V12Ge3Sb", "space_group": "Pmmm", "property": "magnetic ground state among collinear orders", "method": {"name": "r²SCAN", "program": "dft", "known_error": "On metals of V to Ni other than oxides and halides in our tests, it told rightly whether a magnet has a net moment or is an antiferromagnet in 82 of 96, made strong magnets' net moments 14% too large on average, and gave moments to 13 of 22 that have no magnetic order. Its competing phases and elements may have used any of our builds. Put on one zero, their energies agreed within 0.13 meV per atom in nine of ten, but about one magnetic run in fifty ended in another state."}, "notes": ["The moments are spins alone, and a site's is that within a sphere whose radius is about 0.4 of its atom's shortest bond.", "A label such as V1 counts that element's sites, in the structure's order.", "The values with spin–orbit coupling rest on a further run, with no atom moved and the spins started along c. All the others leave it out.", "Moments that are too large can reverse the polarisation's sign, as they do in iron.", "In our tests r²SCAN made most magnetic metals' net moments too large, a few by over half. A weak moment can be several times too large, and even a large one may not be real."], "caution": "Some of these results are doubtful; see the notes after them.", "values": {"magnetic_order": "ferrimagnetic", "kind_of_order_is_decided_in_this_method": false, "net_moment_μB_per_formula_unit": 0.88, "magnetisation_T": 0.047, "site_moments_μB": {"V1": [0.17, 0.06], "V2": [0.13, -0.09], "V3": 0.06, "V4": 0.06, "V5": 0.04}, "spin_polarisation_at_fermi_level_percent": -13, "with_spin_orbit": {"net_spin_moment_μB_per_formula_unit": 0.6}, "without_it_on_the_same_k_points": {"net_spin_moment_μB_per_formula_unit": 0.61}, "list_of_orders": [{"order": "parallel spins (0.1 μB on V)", "energy_meV_per_magnetic_atom": -1.9}, {"order": "parallel spins on V1 with V2 opposed", "energy_meV_per_magnetic_atom": -1.5}, {"order": "no moments", "energy_meV_per_magnetic_atom": 0}]}, "structure": {"cell": {"a": 4.779, "b": 4.799, "c": 9.531}, "sites": [["V", "2i", 0.2553, 0, 0], ["V", "2j", 0.2405, 0, 0.5], ["V", "2r", 0, 0.5, 0.1242], ["V", "2r", 0, 0.5, 0.3675], ["V", "4v", 0.5, 0.2451, 0.2428], ["Ge", "1f", 0.5, 0.5, 0], ["Ge", "2q", 0, 0, 0.249], ["Sb", "1h", 0.5, 0.5, 0.5]], "relaxed_in": "r²SCAN", "starting_structure": "a calculated one from the Alexandria database"}, "ground_state": {"method": "r²SCAN", "program": "dft", "energy_above_hull_meV_per_atom": 10}, "notes_on_the_results": {"notes": ["By their coarse meshes of k-points, the list's energies can be several meV off.", "The polarisation is averaged over about 0.1 eV, and is negative since it favours the minority spin.", "The magnetic order is undecided, since the lowest states are too close to rank with confidence. One of them has no moments, and the values are for another. Spins are opposed in all of the V2–V2 pairs at 2.30 Å and in all at 2.48 Å. DFT often gives a metal weak moments that the real one lacks, so this one's may not be real.", "This is the lowest state found from 14 collinear starts. The list's distances and energies, per magnetic atom, are from rougher runs with fewer k-points, on the structure relaxed from parallel spins. With the full k-points, and relaxed only where that promised a gain, the best other state whose large spins aren't parallel lies 1.4 meV per magnetic atom higher. The atoms that count as magnetic here are 1/4 of the V.", "Its states at the Fermi level have no value with spin–orbit coupling, since the ground state and the further runs with it and without it don't all have the same net moment, which may or may not be the coupling's doing."]}}